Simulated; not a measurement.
{"formula": "MnNi6Pt12", "space_group": "R-3", "property": "electric field gradients and quadrupole couplings", "method": {"name": "r²SCAN", "program": "our DFT code", "known_error": "These runs use our DFT code's usual PAW data, as the ground state did."}, "notes": ["The gradients are for atoms at rest. Vzz is the tensor's principal value of largest size. A coupling is the size of eQVzz/h, for the isotope's tabulated quadrupole moment Q (Stone, IAEA, INDC(NDS)-0833, 2021). A site's number counts its element's sites in the structure's order.", "Spin–orbit coupling is left out, which can move the gradients at and beside Pt. In our tests it moved some heavy elements' by next to nothing, and Bi's in Bi₂Se₃ by over half.", "The gradients are those of the magnetic state, whose order, uneven filling of the orbitals or slight distortion can give a site a gradient or an asymmetry that the structure's symmetry forbids. Where it makes a site's atoms differ, the largest is given. An NQR line leaves out the hyperfine field of that order, which would split it.", "The remaining notes are on the crystal's structure and ground state.", "r²SCAN can give a metal moments that are too large, or that the real one lacks, and can choose the wrong order."], "caution": "Some of these results are doubtful; see the notes after them.", "structure": {"cell": {"a": 11.775, "c": 6.631}, "sites": [["Mn", "3a", 0, 0, 0], ["Ni", "18f", 0.0354, 0.2842, 0.3262], ["Pt", "18f", 0.012, 0.1402, 0.665], ["Pt", "18f", 0.0656, 0.5583, 0.6727]], "relaxed_in": "r²SCAN", "starting_structure": "a calculated one from the Alexandria database"}, "values": {"sites": {"Mn": {"Vzz_1e21_V_per_m2": -0.4, "asymmetry": 0.0, "isotope": "55Mn", "quadrupole_coupling_size_MHz": 3.21, "highest_NQR_line_MHz": 0.964}, "Ni": {"Vzz_1e21_V_per_m2": 2.68, "asymmetry": 0.5, "isotope": "61Ni", "quadrupole_coupling_size_MHz": 10.5, "highest_NQR_line_MHz": 5.45}, "Pt1": {"Vzz_1e21_V_per_m2": 3.72, "asymmetry": 0.84, "Vzz_axis": "at 48° to its shortest bond (to Ni)"}, "Pt2": {"Vzz_1e21_V_per_m2": 4.33, "asymmetry": 0.68, "Vzz_axis": "at 22° to its shortest bond (to Ni)"}}}, "ground_state": {"method": "r²SCAN", "program": "our DFT code", "energy_above_hull_meV_per_atom": 50, "magnetic_order": "ferromagnetic"}, "notes_on_the_results": {"notes": ["By Löwdin's projections in our DFT code, Pt1's d orbitals hold 9.00 electrons, and dxy + dx²−y² − (dxz + dyz)/2 − dz² is −0.06, with z along the axis of Vzz; Pt2's d orbitals hold 9.02 electrons, and dxy + dx²−y² − (dxz + dyz)/2 − dz² is −0.05, with z along the axis of Vzz. These counts move charge from anions to cations, so they compare only between sites with like neighbours, and to about 0.03 electron. A positive imbalance makes Vzz more positive, but uneven p orbitals, which aren't counted, often outweigh it.", "The gradient at Pt1 and Pt2 is what is left of large parts that cancel.", "The gradient at Ni is less sure than the known error says. In our repeats of gradients over 0.3 × 10²¹ V/m² that passed our other checks, our DFT code's and VASP's sizes differed by over a quarter at 17 of 48 sites of Ni, against 4% of the sites of most other elements.", "At Mn and Ni, a coarser mesh of k-points may change the gradient by up to a quarter, or by 0.04 × 10²¹ V/m² where it is small.", "We haven't compared a gradient at Pt1 and Pt2 with measurement, so the known error doesn't cover it.", "Where the asymmetry is near 1, Vzz's sign and axis say little."]}, "run_times": {"this_property": ["Our DFT code, r²SCAN single point with electric field gradients (19 atoms, 864 k-points, spin-polarised): 1.9 min on 16 vCPUs (AMD EPYC).", "Our DFT code, r²SCAN single point with electric field gradients on a coarser k-mesh as a check (19 atoms, 392 k-points, spin-polarised): 3.3 min on 16 vCPUs (Intel Xeon).", "Our DFT code, r²SCAN single point (19 atoms, 392 k-points, spin-polarised): 4.4 min on 16 vCPUs (Intel Xeon).", "Together these used 2.6 vCPU-hours."]}}